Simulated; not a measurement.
{"formula": "La4PtAg3", "space_group": "P4/mmm", "property": "electric field gradients and quadrupole couplings", "method": {"name": "r²SCAN", "program": "dft", "known_error": "These runs use's own PAW data, which differ from the ground state's."}, "notes": ["The gradients are for atoms at rest. Vzz is the tensor's principal value of largest size. A coupling is the size of eQVzz/h, for the isotope's tabulated quadrupole moment Q (Stone, IAEA, INDC(NDS)-0833, 2021). A site's number counts its element's sites in the structure's order.", "Spin–orbit coupling is left out, which can move the gradients at and beside Pt. In our tests it moved some heavy elements' by next to nothing, and Bi's in Bi₂Se₃ by over half.", "We haven't compared a gradient at Pt with measurement, so the known error doesn't cover it."], "caution": "Some of these results are doubtful; see the notes after them.", "values": {"sites": {"La1": {"Vzz_1e21_V_per_m2": 2.53, "asymmetry": 0.0, "isotope": "139La", "quadrupole_coupling_size_MHz": 12.6, "highest_NQR_line_MHz": 2.7}, "La2": {"Vzz_1e21_V_per_m2": -3.32, "asymmetry": 0.0, "isotope": "139La", "quadrupole_coupling_size_MHz": 16.5, "highest_NQR_line_MHz": 3.54}, "Pt": {"Vzz_1e21_V_per_m2": -2.57, "asymmetry": 0.0, "Vzz_axis": "along c"}, "Ag1": {"Vzz_1e21_V_per_m2": -0.77, "asymmetry": 0.0}, "Ag2": {"Vzz_1e21_V_per_m2": 0.53, "asymmetry": 0.0}}}, "structure": {"cell": {"a": 3.752, "c": 15.271}, "sites": [["La", "2g", 0, 0, 0.1123], ["La", "2g", 0, 0, 0.3717], ["Pt", "1c", 0.5, 0.5, 0], ["Ag", "1d", 0.5, 0.5, 0.5], ["Ag", "2h", 0.5, 0.5, 0.2473]], "relaxed_in": "r²SCAN", "starting_structure": "a calculated one from the Alexandria database"}, "ground_state": {"method": "r²SCAN", "program": "dft", "energy_above_hull_meV_per_atom": 44, "magnetic_order": "none"}, "notes_on_the_results": {"notes": ["By Löwdin's projections in the DFT code, Pt's d orbitals hold 9.01 electrons, and dxy + dx²−y² − (dxz + dyz)/2 − dz² is +0.01, with z along the axis of Vzz. These counts move charge from anions to cations, so they compare only between sites with like neighbours, and to about 0.03 electron. A positive imbalance makes Vzz more positive, but uneven p orbitals, which aren't counted, often outweigh it.", "The gradient at Pt is what is left of large parts that cancel.", "At La1, La2, Ag1 and Ag2, a coarser mesh of k-points may change the gradient by up to a quarter, or by 0.04 × 10²¹ V/m² where it is small."]}, "run_times": {"this_property": ["r²SCAN single point with electric field gradients (8 atoms, 1,936 k-points): 2.5 min on 4 vCPUs (Intel Xeon).", "r²SCAN single point with electric field gradients on a coarser k-mesh as a check (8 atoms, 864 k-points): 26 s on 4 vCPUs (Intel Xeon).", "r²SCAN single point (8 atoms, 392 k-points): 22 s on 4 vCPUs (AMD EPYC).", "Together these used 13 vCPU-minutes."]}}